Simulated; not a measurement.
{"formula": "HgZnTe2", "space_group": "P-4m2", "property": "point defect", "of": {"defect": "La on Hg's site"}, "method": {"name": "r²SCAN+rVV10 supercell at one k-point, searched from several starting structures in PBEsol, corrected for its size, and set against HSE06's band edges", "program": "VASP 6.6.1, with our DFT code for the band edges and the permittivity, and pydefect 0.10.1 for the correction"}, "notes": ["Charges from +1 to −1 were calculated, in a supercell of 48 atoms whose images lie 11.8 Å apart. There, at one mean-value k-point, away from Γ, VASP relaxed twelve defect structures with PBEsol, and then, with r²SCAN+rVV10, the best at each charge that the defect held. A relaxation stops, often at its first step in the second functional, once it is predicted to gain under 4 meV more in the first or 8 meV in the second, and that gain is counted. One that runs out of steps may have up to 50 meV left. The size correction (after Kumagai and Oba) uses a static permittivity of 14.2 to 17.1 by axis. Across a direct gap of only 0.54 eV that permittivity may be too large, and so the correction too small.", "Where La has a partly filled d or f shell, its levels are less sure, since r²SCAN misplaces such a shell.", "The remaining notes are on the crystal's structure and ground state.", "The ground state's two gaps alone don't show whether spin–orbit coupling has inverted the bands.", "Without spin–orbit coupling, a narrow gap in r²SCAN+rVV10 of a compound of Sb, Te, Hg or Tl can be too wide as well as too narrow.", "With spin–orbit coupling a gap in r²SCAN+rVV10 is usually too narrow, unless the bands are inverted, so it needn't be nearer the real one than the gap without."], "caution": "Some of these results are doubtful; see the notes after them.", "values": {"host_band_gap_eV": 0.97, "stable_charges": [1, 0], "transition_levels": [{"charges": "+1/0", "above_valence_band_eV": 0.96, "below_conduction_band_eV": 0.0, "kind": "shallow donor"}], "formation_energy_with_fermi_level_at_valence_band_top_eV": {"+1": 1.17, "0": 2.13, "-1": 3.42}, "formation_energy_with_fermi_level_in_mid_gap_eV": 1.65, "growth_for_these_energies": {"favours_the_defect": "most", "chemical_potentials_from_elements_at_0_K_eV": {"La": -4.28, "Hg": 0.0}, "in_equilibrium_with": ["the phases into which the crystal would decompose, in its place", "elemental Hg", "solid HgTe from the Materials Project", "solid LaTe₂ from the Materials Project"]}}, "structure": {"cell": {"a": 4.439, "c": 6.341}, "sites": [["Hg", "1a", 0, 0, 0], ["Zn", "1c", 0.5, 0.5, 0.5], ["Te", "2g", 0, 0.5, 0.2717]], "relaxed_in": "r²SCAN+rVV10", "starting_structure": "a calculated one from the Materials Project"}, "ground_state": {"method": "r²SCAN+rVV10", "program": "our DFT code", "energy_above_hull_meV_per_atom": 11, "magnetic_order": "none"}, "notes_on_the_results": {"notes": ["Aligned by the mean electrostatic potential, HSE06's valence-band top lies 0.22 eV below r²SCAN+rVV10's, and its conduction-band bottom 0.24 eV above r²SCAN+rVV10's, whose gap is 0.51 eV with the supercell's settings. These values leave out spin–orbit coupling, which narrows the ground state's gap by 0.25 eV. Unless it is said below, a deep level stays put while those edges move, so its depth changes by that edge's shift.", "The level (+1/0) is shallow: no deeper state of its electron was found by a search that began in PBEsol, and a hydrogen-like model with a calculated band mass of 0.075 free-electron masses binds it by under 0.01 eV. No negative state was found to be stable in the gap (though the crossing (+1/−1) lies only 0.15 eV inside the conduction band).", "At a charge of +1, it has 6 Te at 3.05 to 3.48 Å, 1 Hg at 3.30 Å and 2 Zn at 3.30 Å, where Hg had 4 Te at 2.81 Å (of which 1 Te is now 4.32 Å away), and lies 2.0 Å off the site.", "At a charge of −1 it or the atoms near it can rearrange, but the best such structure that was found misses being stable by 0.31 eV where it comes nearest: it has 1 Hg at 2.97 Å, 6 Te at 3.11 to 3.58 Å and 2 Zn at 3.38 Å, where Hg had 4 Te at 2.81 Å (of which 1 Te is now 4.85 Å away), and lies 2.5 Å off the site, and one Hg atom has moved 0.9 Å off its site.", "These energies put the crystal 11 meV per atom above its competing phases of other formulas, which is within the functional's error, so it is taken as level with them, which narrows the chemical potentials' range or fixes them.", "At a charge of +1 it has moved so far that it is really an interstitial beside a vacancy. Only the nearest neighbours are listed, so longer bonds may be left out.", "The remaining notes are on the crystal's structure and ground state.", "Another structure of this formula, one built by analogy in space group I-42d, lies 8 meV per atom below the crystal."], "on_the_method": {"known_error": "Twenty donors' levels were 0.15 eV from measured ones on average, but the seven deeper than 0.1 eV were 0.4 off and the worst 1.4; formation energies were 0.5 eV off for Schottky and Frenkel pairs, nearly all in halides, and a like calculation of neutral oxygen vacancies was 0.8 eV off."}}, "run_times": {"this_property": ["Our DFT code, r²SCAN single point, 2 runs (4 atoms): 7 s (72 k-points) and 8 s (294 k-points) on 4 vCPUs (AMD EPYC).", "Our DFT code, r²SCAN single point with band energies, 2 runs (4 atoms, 245 k-points): 7 s (bands at 3 k-points) and 15 s (bands at 100 k-points) on 4 vCPUs (AMD EPYC).", "Our DFT code, HSE06 single point (4 atoms, 108 k-points): 26 s on 16 vCPUs (Intel Xeon).", "Our DFT code, r²SCAN single point with band energies (4 atoms, 245 k-points, bands at 4 k-points): 8 s on 4 vCPUs (Intel Xeon).", "Our DFT code, r²SCAN DFPT Γ-point phonons, permittivity and Born charges with their ground state (4 atoms, 294 k-points, further k-points of its own for the field's response): 88 s on 16 vCPUs (Intel Xeon).", "pydefect, finite-size charge corrections, 13 runs: 3 to 5 s each on 4 vCPUs (Intel Xeon), summing to 45 s.", "Its runs, timed or not, include those on the perfect crystal, and any on an element, but not those behind its hull of competing phases."]}}